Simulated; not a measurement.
{"series": "Hf0.5Zr0.5O2 with n Ca on cation sites and 2n Ta on cation sites, in a cell of 32 formula units, stress-free", "what_changes": "the number n", "about": "These values are gathered from the members' own records, and the series may have further members that aren't given here. A pair of members is compared in the methods that have both. The methods disagree on it if two put it in opposite orders, each by more than any stated margin, and it's otherwise too close to tell if one is within that margin. Signs are counted likewise. A percentage is null where the mean size is within the margin. Agreement between methods doesn't show that they're right.", "quantities": [{"quantity": "the monoclinic (P2₁/c) phase's energy over the polar phase's, in meV per formula unit", "methods_and_checks": ["DFT, from structures that the learned potential PET-MAD proposed. Each semilocal functional has its own relaxations, and any other method is a single point on those of r²SCAN+rVV10. The nearest checks against measurements follow, for r²SCAN+rVV10. The tetragonal phase's energy over the monoclinic's at 0 K, against the heats of that change in hot HfO2 and ZrO2: 28% too high on 2 values (mark 30%); the change is 98% off. This missed our marks. Whether the dopants with which one lab found a high remanent polarisation (Y, La, Sr, Ba, Nd, Sm and Er) favour polar over monoclinic HfO2, at 6.25%, more than those with a low one (Al, Ga, In, Mg, Co and Ni): 42 of 42 pairs go the right way. This met our marks. The order within either group wasn't tested. Which way HfO2's phases move with more Y, Sr, Ba, Mg or Ce, against experiment: 5 of 6 go the right way. This met our marks. The wrong one is Mg's."], "members": [{"member": "n = 0 (Hf16Zr16O64)", "r²SCAN+rVV10": -38.9, "r²SCAN": -55.7, "PBEsol": -56.4, "LDA": -44.2, "HSE06": -65.6}, {"member": "n = 1 (Zr15Hf14Ta2CaO64)", "r²SCAN+rVV10": -36.6, "r²SCAN": -52.8, "PBEsol": -54.0, "LDA": -41.9, "HSE06": -62.6}, {"member": "n = 2 (Hf13Zr13Ta4Ca2O64)", "r²SCAN+rVV10": -52.2, "r²SCAN": -67.5, "PBEsol": -68.5, "LDA": -57.5, "HSE06": -77.7}], "agreement": {"margin": 2.0, "all methods": {"on_each_member's_sign": {"agree": 3, "disagree": 0}, "on_each_pair's_order": {"agree": 3, "disagree": 0}}, "r²SCAN against r²SCAN+rVV10": {"on_each_member's_sign": {"agree": 3, "disagree": 0}, "on_each_pair's_order": {"agree": 3, "disagree": 0}, "mean_difference": -16.1, "mean_absolute_difference_as_percent_of_the_mean_size": 37.8, "mean_absolute_difference_in_changes_between_members_as_percent_of_their_mean_size": 9.6}, "PBEsol against r²SCAN+rVV10": {"on_each_member's_sign": {"agree": 3, "disagree": 0}, "on_each_pair's_order": {"agree": 3, "disagree": 0}, "mean_difference": -17.1, "mean_absolute_difference_as_percent_of_the_mean_size": 40.1, "mean_absolute_difference_in_changes_between_members_as_percent_of_their_mean_size": 7.7}, "LDA against r²SCAN+rVV10": {"on_each_member's_sign": {"agree": 3, "disagree": 0}, "on_each_pair's_order": {"agree": 3, "disagree": 0}, "mean_difference": -5.3, "mean_absolute_difference_as_percent_of_the_mean_size": 12.5, "mean_absolute_difference_in_changes_between_members_as_percent_of_their_mean_size": 0.0}, "HSE06 against r²SCAN+rVV10": {"on_each_member's_sign": {"agree": 3, "disagree": 0}, "on_each_pair's_order": {"agree": 3, "disagree": 0}, "mean_difference": -26.1, "mean_absolute_difference_as_percent_of_the_mean_size": 61.2, "mean_absolute_difference_in_changes_between_members_as_percent_of_their_mean_size": 7.7}}}, {"quantity": "the tetragonal (P4₂/nmc) phase's energy over the polar phase's, in meV per formula unit", "methods_and_checks": ["DFT, from structures that the learned potential PET-MAD proposed. Each semilocal functional has its own relaxations, and any other method is a single point on those of r²SCAN+rVV10. The nearest checks against measurements follow, for r²SCAN+rVV10. The tetragonal phase's energy over the monoclinic's at 0 K, against the heats of that change in hot HfO2 and ZrO2: 28% too high on 2 values (mark 30%); the change is 98% off. This missed our marks. Whether the dopants with which one lab found a high remanent polarisation (Y, La, Sr, Ba, Nd, Sm and Er) favour polar over monoclinic HfO2, at 6.25%, more than those with a low one (Al, Ga, In, Mg, Co and Ni): 42 of 42 pairs go the right way. This met our marks. The order within either group wasn't tested. Which way HfO2's phases move with more Y, Sr, Ba, Mg or Ce, against experiment: 5 of 6 go the right way. This met our marks. The wrong one is Mg's."], "members": [{"member": "n = 0 (Hf16Zr16O64)", "r²SCAN+rVV10": 53.9, "r²SCAN": 56.4, "PBEsol": 50.5, "LDA": 39.2, "HSE06": 54.2}, {"member": "n = 1 (Zr15Hf14Ta2CaO64)", "note": "Its own record lists a doubt. The cell that is listed as tetragonal is so only on average. It has distorted with the cell's own period, and only 41% of the Hf and Zr that could have eight bonds keep them. An undistorted tetragonal phase would lie higher.", "r²SCAN+rVV10": 40.4, "r²SCAN": 41.2, "PBEsol": 38.4, "LDA": 32.2, "HSE06": 39.7}, {"member": "n = 2 (Hf13Zr13Ta4Ca2O64)", "note": "Its own record lists a doubt. The cell that is listed as tetragonal is so only on average. It has distorted with the cell's own period, and only 35% of the Hf and Zr that could have eight bonds keep them. An undistorted tetragonal phase would lie higher. In LDA, the tetragonal phase distorted past our own limits for counting it as that phase.", "r²SCAN+rVV10": 31.5, "r²SCAN": 23.8, "PBEsol": 30.7, "HSE06": 21.6}], "agreement": {"margin": 2.0, "all methods": {"on_each_member's_sign": {"agree": 3, "disagree": 0}, "on_each_pair's_order": {"agree": 3, "disagree": 0}}, "r²SCAN against r²SCAN+rVV10": {"on_each_member's_sign": {"agree": 3, "disagree": 0}, "on_each_pair's_order": {"agree": 3, "disagree": 0}, "mean_difference": -1.47, "mean_absolute_difference_as_percent_of_the_mean_size": 8.7, "mean_absolute_difference_in_changes_between_members_as_percent_of_their_mean_size": 45.5}, "PBEsol against r²SCAN+rVV10": {"on_each_member's_sign": {"agree": 3, "disagree": 0}, "on_each_pair's_order": {"agree": 3, "disagree": 0}, "mean_difference": -2.07, "mean_absolute_difference_as_percent_of_the_mean_size": 4.9, "mean_absolute_difference_in_changes_between_members_as_percent_of_their_mean_size": 11.6}, "HSE06 against r²SCAN+rVV10": {"on_each_member's_sign": {"agree": 3, "disagree": 0}, "on_each_pair's_order": {"agree": 3, "disagree": 0}, "mean_difference": -3.43, "mean_absolute_difference_as_percent_of_the_mean_size": 8.7, "mean_absolute_difference_in_changes_between_members_as_percent_of_their_mean_size": 45.5}, "LDA against r²SCAN+rVV10": {"on_each_member's_sign": {"agree": 2, "disagree": 0}, "on_each_pair's_order": {"agree": 1, "disagree": 0}, "mean_difference": -11.4, "mean_absolute_difference_as_percent_of_the_mean_size": 24.3, "mean_absolute_difference_in_changes_between_members_as_percent_of_their_mean_size": 48.1}}}, {"quantity": "the polar phase's gap, in eV", "methods_and_checks": ["DFT, from structures that the learned potential PET-MAD proposed. Each semilocal functional has its own relaxations, and any other method is a single point on those of r²SCAN+rVV10. The gap counts a defect's level. The nearest checks against measurements follow. The HSE06 gap, against a film of Hf0.5Zr0.5O2: 6% too high on 1 value (mark 10%). This met our marks."], "members": [{"member": "n = 0 (Hf16Zr16O64)", "r²SCAN+rVV10": 4.58, "r²SCAN": 4.58, "PBEsol": 4.03, "LDA": 4.05, "HSE06": 5.72}, {"member": "n = 1 (Zr15Hf14Ta2CaO64)", "r²SCAN+rVV10": 4.16, "r²SCAN": 4.17, "PBEsol": 3.66, "LDA": 3.65, "HSE06": 5.29}, {"member": "n = 2 (Hf13Zr13Ta4Ca2O64)", "r²SCAN+rVV10": 3.97, "r²SCAN": 4.0, "PBEsol": 3.49, "LDA": 3.47, "HSE06": 5.06}], "agreement": {"margin": 0.03, "all methods": {"on_each_member's_sign": {"agree": 3, "disagree": 0}, "on_each_pair's_order": {"agree": 3, "disagree": 0}}, "r²SCAN against r²SCAN+rVV10": {"on_each_member's_sign": {"agree": 3, "disagree": 0}, "on_each_pair's_order": {"agree": 3, "disagree": 0}, "mean_difference": 0.0133, "mean_absolute_difference_as_percent_of_the_mean_size": 0.3, "mean_absolute_difference_in_changes_between_members_as_percent_of_their_mean_size": 4.9}, "PBEsol against r²SCAN+rVV10": {"on_each_member's_sign": {"agree": 3, "disagree": 0}, "on_each_pair's_order": {"agree": 3, "disagree": 0}, "mean_difference": -0.51, "mean_absolute_difference_as_percent_of_the_mean_size": 12.0, "mean_absolute_difference_in_changes_between_members_as_percent_of_their_mean_size": 11.5}, "LDA against r²SCAN+rVV10": {"on_each_member's_sign": {"agree": 3, "disagree": 0}, "on_each_pair's_order": {"agree": 3, "disagree": 0}, "mean_difference": -0.513, "mean_absolute_difference_as_percent_of_the_mean_size": 12.1, "mean_absolute_difference_in_changes_between_members_as_percent_of_their_mean_size": 4.9}, "HSE06 against r²SCAN+rVV10": {"on_each_member's_sign": {"agree": 3, "disagree": 0}, "on_each_pair's_order": {"agree": 3, "disagree": 0}, "mean_difference": 1.12, "mean_absolute_difference_as_percent_of_the_mean_size": 26.4, "mean_absolute_difference_in_changes_between_members_as_percent_of_their_mean_size": 8.2}}}, {"quantity": "the barrier to uniform reversal by the tetragonal structure, in meV per formula unit", "methods_and_checks": ["DFT, from structures that the learned potential PET-MAD proposed. Each semilocal functional has its own relaxations, and any other method is a single point on those of r²SCAN+rVV10. A barrier is its top over the starting state, so it leaves out the larger climb from any lower structure on the way. Barriers have no measured values. The nearest checks against measurements follow, for r²SCAN+rVV10. The steepest slope of a uniform reversal's energy against its polarisation, on the route where it's least, against the coercive fields along c of (111) HfO2 films with Ce, Y or Zr: 7.7 times as large on 5 values (mark 50%). This missed our marks. Films switch by nuclei and moving walls."], "members": [{"member": "n = 0 (Hf16Zr16O64)", "r²SCAN+rVV10": 62.2, "r²SCAN": 61.1, "PBEsol": 59.2, "LDA": 56.9, "HSE06": 59.4}, {"member": "n = 1 (Zr15Hf14Ta2CaO64)", "r²SCAN+rVV10": 55.7, "r²SCAN": 54.0, "PBEsol": 53.4, "LDA": 51.6, "HSE06": 52.2}, {"member": "n = 2 (Hf13Zr13Ta4Ca2O64)", "note": "Its own record lists a doubt. In r²SCAN the band by the tetragonal structure doubles back, so its top (49.6 meV per formula unit) isn't counted as this route's barrier.", "r²SCAN+rVV10": 52.5, "PBEsol": 51.1, "LDA": 47.7, "HSE06": 47.6}], "agreement": {"margin": 2.0, "all methods": {"on_each_member's_sign": {"agree": 3, "disagree": 0}, "on_each_pair's_order": {"agree": 3, "disagree": 0}}, "PBEsol against r²SCAN+rVV10": {"on_each_member's_sign": {"agree": 3, "disagree": 0}, "on_each_pair's_order": {"agree": 3, "disagree": 0}, "mean_difference": -2.23, "mean_absolute_difference_as_percent_of_the_mean_size": 3.9, "mean_absolute_difference_in_changes_between_members_as_percent_of_their_mean_size": 16.5}, "LDA against r²SCAN+rVV10": {"on_each_member's_sign": {"agree": 3, "disagree": 0}, "on_each_pair's_order": {"agree": 3, "disagree": 0}, "mean_difference": -4.73, "mean_absolute_difference_as_percent_of_the_mean_size": 8.3, "mean_absolute_difference_in_changes_between_members_as_percent_of_their_mean_size": 12.4}, "HSE06 against r²SCAN+rVV10": {"on_each_member's_sign": {"agree": 3, "disagree": 0}, "on_each_pair's_order": {"agree": 3, "disagree": 0}, "mean_difference": -3.73, "mean_absolute_difference_as_percent_of_the_mean_size": 6.6, "mean_absolute_difference_in_changes_between_members_as_percent_of_their_mean_size": 21.6}, "r²SCAN against r²SCAN+rVV10": {"on_each_member's_sign": {"agree": 2, "disagree": 0}, "on_each_pair's_order": {"agree": 1, "disagree": 0}, "mean_difference": -1.4, "mean_absolute_difference_as_percent_of_the_mean_size": 2.4, "mean_absolute_difference_in_changes_between_members_as_percent_of_their_mean_size": 9.2}}}, {"quantity": "the barrier to uniform reversal across the cation planes, in meV per formula unit", "methods_and_checks": ["DFT, from structures that the learned potential PET-MAD proposed. Each semilocal functional has its own relaxations, and any other method is a single point on those of r²SCAN+rVV10. A barrier is its top over the starting state, so it leaves out the larger climb from any lower structure on the way. Barriers have no measured values. The nearest checks against measurements follow, for r²SCAN+rVV10. The steepest slope of a uniform reversal's energy against its polarisation, on the route where it's least, against the coercive fields along c of (111) HfO2 films with Ce, Y or Zr: 7.7 times as large on 5 values (mark 50%). This missed our marks. Films switch by nuclei and moving walls."], "members": [{"member": "n = 0 (Hf16Zr16O64)", "r²SCAN+rVV10": 148.2, "r²SCAN": 161.8, "PBEsol": 152.4, "LDA": 148.3, "HSE06": 181.5}, {"member": "n = 1 (Zr15Hf14Ta2CaO64)", "r²SCAN+rVV10": 144.6, "r²SCAN": 156.6, "PBEsol": 146.8, "LDA": 144.2, "HSE06": 175.5}, {"member": "n = 2 (Hf13Zr13Ta4Ca2O64)", "r²SCAN+rVV10": 144.0, "r²SCAN": 154.9, "PBEsol": 142.6, "LDA": 140.1, "HSE06": 171.7}], "agreement": {"margin": 2.0, "all methods": {"on_each_member's_sign": {"agree": 3, "disagree": 0}, "on_each_pair's_order": {"agree": 2, "disagree": 0, "too_close_to_tell": 1}}, "r²SCAN against r²SCAN+rVV10": {"on_each_member's_sign": {"agree": 3, "disagree": 0}, "on_each_pair's_order": {"agree": 2, "disagree": 0, "too_close_to_tell": 1}, "mean_difference": 12.2, "mean_absolute_difference_as_percent_of_the_mean_size": 8.4, "mean_absolute_difference_in_changes_between_members_as_percent_of_their_mean_size": 64.3}, "PBEsol against r²SCAN+rVV10": {"on_each_member's_sign": {"agree": 3, "disagree": 0}, "on_each_pair's_order": {"agree": 2, "disagree": 0, "too_close_to_tell": 1}, "mean_difference": 1.67, "mean_absolute_difference_as_percent_of_the_mean_size": 1.8, "mean_absolute_difference_in_changes_between_members_as_percent_of_their_mean_size": 133.3}, "LDA against r²SCAN+rVV10": {"on_each_member's_sign": {"agree": 3, "disagree": 0}, "on_each_pair's_order": {"agree": 2, "disagree": 0, "too_close_to_tell": 1}, "mean_difference": -1.4, "mean_absolute_difference_as_percent_of_the_mean_size": 1.0, "mean_absolute_difference_in_changes_between_members_as_percent_of_their_mean_size": 95.2}, "HSE06 against r²SCAN+rVV10": {"on_each_member's_sign": {"agree": 3, "disagree": 0}, "on_each_pair's_order": {"agree": 2, "disagree": 0, "too_close_to_tell": 1}, "mean_difference": 30.6, "mean_absolute_difference_as_percent_of_the_mean_size": 21.0, "mean_absolute_difference_in_changes_between_members_as_percent_of_their_mean_size": 133.3}}}, {"quantity": "the barrier on the lowest free path found, in meV per formula unit", "methods_and_checks": ["DFT, from structures that the learned potential PET-MAD proposed. Each semilocal functional has its own relaxations, and any other method is a single point on those of r²SCAN+rVV10. A barrier is its top over the starting state, so it leaves out the larger climb from any lower structure on the way. On a free path the rows of atoms needn't reverse in step, so its barrier depends on the cell's size. The main method is r²SCAN+rVV10. The other methods have only the saddle that is highest in the main one. Barriers have no measured values. The nearest checks against measurements follow, for r²SCAN+rVV10. The steepest slope of a uniform reversal's energy against its polarisation, on the route where it's least, against the coercive fields along c of (111) HfO2 films with Ce, Y or Zr: 7.7 times as large on 5 values (mark 50%). This missed our marks. Films switch by nuclei and moving walls."], "members": [{"member": "n = 0 (Hf16Zr16O64)", "r²SCAN+rVV10": 56.8, "r²SCAN": 61.4, "PBEsol": 56.3, "LDA": 55.9}, {"member": "n = 1 (Zr15Hf14Ta2CaO64)", "r²SCAN+rVV10": 51.1, "r²SCAN": 55.4, "PBEsol": 51.0, "LDA": 50.8}, {"member": "n = 2 (Hf13Zr13Ta4Ca2O64)", "r²SCAN+rVV10": 40.3, "r²SCAN": 38.2, "PBEsol": 38.3, "LDA": 32.9, "HSE06": 36.7}]}, {"quantity": "the polarisation that reverses by the tetragonal structure, in μC/cm²", "methods_and_checks": ["DFT, from structures that the learned potential PET-MAD proposed. Each semilocal functional has its own relaxations, and any other method is a single point on those of r²SCAN+rVV10. The nearest checks against measurements follow, for r²SCAN+rVV10. The polarisation by the tetragonal route, against spontaneous ones inferred from Y-doped HfO2 films: 12% off on 3 values (mark 20%). This met our marks. That polarisation, against √3 times the remanent one of (111) HfO2 films with Ce, Y or Zr: 2.1 times as large on 5 values (mark 20%); the changes are 46% off; 2 of 2 go the right way. This missed our marks. A remanent value counts only the part of a film that is polar and switches."], "members": [{"member": "n = 0 (Hf16Zr16O64)", "r²SCAN+rVV10": 53.8, "r²SCAN": 52.0, "PBEsol": 54.5, "LDA": 56.7}, {"member": "n = 1 (Zr15Hf14Ta2CaO64)", "r²SCAN+rVV10": 54.0, "r²SCAN": 52.0, "PBEsol": 54.6, "LDA": 57.0}, {"member": "n = 2 (Hf13Zr13Ta4Ca2O64)", "r²SCAN+rVV10": 53.0, "r²SCAN": 50.6, "PBEsol": 53.5, "LDA": 56.1}], "agreement": {"margin": 0.3, "all methods": {"on_each_member's_sign": {"agree": 3, "disagree": 0}, "on_each_pair's_order": {"agree": 2, "disagree": 0, "too_close_to_tell": 1}}, "r²SCAN against r²SCAN+rVV10": {"on_each_member's_sign": {"agree": 3, "disagree": 0}, "on_each_pair's_order": {"agree": 2, "disagree": 0, "too_close_to_tell": 1}, "mean_difference": -2.07, "mean_absolute_difference_as_percent_of_the_mean_size": 3.9, "mean_absolute_difference_in_changes_between_members_as_percent_of_their_mean_size": 60.0}, "PBEsol against r²SCAN+rVV10": {"on_each_member's_sign": {"agree": 3, "disagree": 0}, "on_each_pair's_order": {"agree": 2, "disagree": 0, "too_close_to_tell": 1}, "mean_difference": 0.6, "mean_absolute_difference_as_percent_of_the_mean_size": 1.1, "mean_absolute_difference_in_changes_between_members_as_percent_of_their_mean_size": 20.0}, "LDA against r²SCAN+rVV10": {"on_each_member's_sign": {"agree": 3, "disagree": 0}, "on_each_pair's_order": {"agree": 2, "disagree": 0, "too_close_to_tell": 1}, "mean_difference": 3.0, "mean_absolute_difference_as_percent_of_the_mean_size": 5.6, "mean_absolute_difference_in_changes_between_members_as_percent_of_their_mean_size": 20.0}}}, {"quantity": "the polarisation that reverses across the cation planes, in μC/cm²", "methods_and_checks": ["DFT, from structures that the learned potential PET-MAD proposed. Each semilocal functional has its own relaxations, and any other method is a single point on those of r²SCAN+rVV10. The nearest checks against measurements follow, for r²SCAN+rVV10. The polarisation by the tetragonal route, against spontaneous ones inferred from Y-doped HfO2 films: 12% off on 3 values (mark 20%). This met our marks. That polarisation, against √3 times the remanent one of (111) HfO2 films with Ce, Y or Zr: 2.1 times as large on 5 values (mark 20%); the changes are 46% off; 2 of 2 go the right way. This missed our marks. A remanent value counts only the part of a film that is polar and switches."], "members": [{"member": "n = 0 (Hf16Zr16O64)", "r²SCAN+rVV10": 67.3, "r²SCAN": 68.5, "PBEsol": 67.0, "LDA": 66.7}, {"member": "n = 1 (Zr15Hf14Ta2CaO64)", "r²SCAN+rVV10": 67.1, "r²SCAN": 68.5, "PBEsol": 66.9, "LDA": 66.5}, {"member": "n = 2 (Hf13Zr13Ta4Ca2O64)", "r²SCAN+rVV10": 68.0, "r²SCAN": 69.7, "PBEsol": 67.9, "LDA": 67.4}], "agreement": {"margin": 0.3, "all methods": {"on_each_member's_sign": {"agree": 3, "disagree": 0}, "on_each_pair's_order": {"agree": 2, "disagree": 0, "too_close_to_tell": 1}}, "r²SCAN against r²SCAN+rVV10": {"on_each_member's_sign": {"agree": 3, "disagree": 0}, "on_each_pair's_order": {"agree": 2, "disagree": 0, "too_close_to_tell": 1}, "mean_difference": 1.43, "mean_absolute_difference_as_percent_of_the_mean_size": 2.1, "mean_absolute_difference_in_changes_between_members_as_percent_of_their_mean_size": 55.6}, "PBEsol against r²SCAN+rVV10": {"on_each_member's_sign": {"agree": 3, "disagree": 0}, "on_each_pair's_order": {"agree": 2, "disagree": 0, "too_close_to_tell": 1}, "mean_difference": -0.2, "mean_absolute_difference_as_percent_of_the_mean_size": 0.3, "mean_absolute_difference_in_changes_between_members_as_percent_of_their_mean_size": 22.2}, "LDA against r²SCAN+rVV10": {"on_each_member's_sign": {"agree": 3, "disagree": 0}, "on_each_pair's_order": {"agree": 2, "disagree": 0, "too_close_to_tell": 1}, "mean_difference": -0.6, "mean_absolute_difference_as_percent_of_the_mean_size": 0.9, "mean_absolute_difference_in_changes_between_members_as_percent_of_their_mean_size": 0.0}}}]}